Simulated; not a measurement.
{"fragment": "iPr-dad", "formula": "C8H16N2", "abbreviations": {"iPr-dad": "1,4-diisopropyl-1,4-diazabutadiene, C8H16N2"}, "face": "NiSi(010)", "about": "Part of a network of reactions for the thermal atomic layer deposition of NiSi on itself. The slab was cut from the crystal at rev-vdW-DF2's lattice (a = 5.156, b = 3.364, c = 5.600 Å), and is 6.7 Å thick, with its lowest 40% of atoms held and Ni and Si outermost. In rev-vdW-DF2 its surface energy is 16% above that of the lowest face that was tried, (111), at chemical potentials midway between those of the film's equilibria with its two neighbouring solids. In rev-vdW-DF2's tests of this slab with Cl, CO and an adatom, a finer k-mesh than the energies' moved an energy of adsorption by up to 0.01 eV (0.9%), a wider cell (where the site was the same) by 0.05 eV (3.9%), and more held layers by 0.03 eV (2.3%), where the percentages are of those energies' mean size. Large adsorbates in the wide cell also shift the top atoms sideways, by up to 0.5 Å, which those tests don't cover. ", "method": "Plane-wave PAW DFT. rev-vdW-DF2 made the structures and vibrations, from starts that learned potentials proposed, and r²SCAN+rVV10, optB88-vdW and RPBE are single points on those structures. optB88-vdW is close kin to rev-vdW-DF2, so their agreement shows little, and RPBE has no dispersion, so it binds large fragments too weakly. A star marks what is adsorbed. Each fragment is alone in its cell on a clean face, where a film that grows is crowded and rough. Energies are electronic, with no zero-point energy unless they say so. The slab is Ni60Si60, with its lowest 48 atoms held, in a cell of 1.73 nm² by 25 Å, with a dipole correction. Its k-mesh is 2×2 shifted for structures and 3×3 shifted for energies, which are extrapolated from a Gaussian smearing of 0.2 eV. Each energy had a search for lower electronic states. rev-vdW-DF2's also tested for a magnet, and the other methods have spin only where it found one. Free molecules and solids were relaxed in rev-vdW-DF2 too, in cells and meshes of their own, and each method has one cutoff for them and the slab. Atoms count as bonded within 1.22 times the sum of their covalent radii plus 0.1 Å, and hollows of different stacking aren't told apart. Wavenumbers are with the slab held still, so by the reduced mass the stretch of a bond to one of its atoms is too low, by up to about half where that atom is much the lighter.", "search": "The learned potential PET-MAD relaxed 112 starts, which were made by docking it at random sites. It then tried 96 changes to the lowest. Another learned potential relaxed 144 more starts. DFT relaxed 4 of the proposed structures.", "known_errors": ["Against 9 binding energies of H, O and small molecules on Ru, Rh and Ir, derived from measurements, the mean absolute error was 0.33 eV (29% of the mean size) in rev-vdW-DF2, 0.49 (43%) in r²SCAN+rVV10, 0.33 (29%) in optB88-vdW and 0.29 (25%) in RPBE. In rev-vdW-DF2, all of them were too strong. RPBE's error is mostly that of NH₃ and two alkanes, which it binds too weakly or not at all. In rev-vdW-DF2, 7 differences between them of over 0.2 eV (0.61 on average) were 25% off, and 100% had the right sign. So rev-vdW-DF2 missed our pass mark (0.2 eV and 25%, with differences under 50% off and 85% right in sign). Trends between faces are barely tested. No measured case had a halogen, a precursor or a large ligand, or was on Mo or a compound.", "A random 75 early fragments were searched again, about three times as hard and from another seed. In rev-vdW-DF2 that found a state over 0.1 eV lower (3% of a mean formation energy) in 6 of them, by at most 0.8 eV. The larger ones among them had had about 50 to 65 starts on PET-MAD, where later ones have 112."], "adsorption_energy_eV": {"reaction": "iPr-dad(g) → iPr-dad*", "rev-vdW-DF2": -3.28, "r²SCAN+rVV10": -3.74, "optB88-vdW": -3.33, "RPBE": -1.27, "range": "2.47 eV, 85% of their mean size (0.46 eV without RPBE)", "signs": "agree"}, "formation_energy_eV": {"reaction": "8 CH4(g) + 2 NH3(g) → iPr-dad* + 11 H2(g)", "rev-vdW-DF2": 5.02, "r²SCAN+rVV10": 5.66, "optB88-vdW": 4.86, "RPBE": 8.33, "range": "3.47 eV, 58% of their mean size (0.80 eV without RPBE)", "signs": "agree"}, "desorption": {"about": "Whole, by detailed balance with an ideal gas, assuming that every collision sticks with no barrier, on 15 sites a nm². It may react sooner. The adsorbate's atoms vibrate harmonically on a rigid slab, with imaginary modes and those under 50 cm⁻¹ raised to that, which understates the entropy of what is loosely bound.", "°C": [200, 300, 400], "rev-vdW-DF2_zero_point_change_on_adsorbing_eV": 0.06, "free_energy_of_adsorption_at_10_Pa_eV": {"rev-vdW-DF2": [-1.69, -1.37, -1.05], "r²SCAN+rVV10": [-2.16, -1.84, -1.52], "optB88-vdW": [-1.74, -1.42, -1.1], "RPBE": [0.32, 0.64, 0.95]}, "log10_rate_constant_per_s": {"rev-vdW-DF2": [-14.2, -8.3, -4.1], "r²SCAN+rVV10": [-19.2, -12.4, -7.6], "optB88-vdW": [-14.7, -8.7, -4.5], "RPBE": [7.2, 9.4, 10.9], "range": [26.4, 21.8, 18.5], "range_without_RPBE": [5.0, 4.1, 3.5]}}, "in_rev-vdW-DF2": {"bonded": "N to 1 Ni and 1 Si; C to 1 Si; N to 1 Si", "bonds_to_the_slab_Å": {"N11–Si(s)": [1.84], "N11–Ni(s)": [2.16], "C12–Si(s)": [1.97], "N16–Si(s)": [1.89]}, "own_bonds_Å": {"C1–C5": 1.52, "C5–C7": 1.53, "C5–N11": 1.5, "N11–C12": 1.5, "C12–C14": 1.49, "C14–N16": 1.31, "N16–C17": 1.51, "C17–C19": 1.52, "C17–C23": 1.52}, "bader_charge_e": -1.47, "bader_charges_e": {"C1": 0.01, "C5": 0.3, "C7": 0.01, "N11": -1.26, "C12": -0.25, "C14": 0.59, "N16": -1.36, "C17": 0.28, "C19": 0.02, "C23": 0.03}, "work_function_eV": {"clean": 5.02, "with_it": 3.95}, "d_band_centre_of_the_bonded_atoms_when_clean_eV": -1.77, "largest_move_of_a_slab_atom_Å": 0.22, "wavenumbers_cm-1": "39 57 61 79 101 120 168 171 199 218 226 234 250 255 293 322 353 389 401 458 482 491 583 644 659 799 825 842 901 907 908 917 923 929 954 991 1096 1105 1110 1117 1138 1155 1159 1282 1295 1300 1315 1337 1346 1350 1365 1369 1389 1420 1427 1431 1435 1443 1444 1446 1451 1511 2872 2874 2919 2929 2933 2935 2940 2995 3001 3004 3005 3009 3010 3015 3018 3021", "poses_and_their_eV_above_it_on_the_structures_mesh": [["N to 1 Ni and 1 Si; C to 1 Si; N to 1 Si", 0.0], ["N to 1 Ni and 1 Si; C to 1 Si; N to 1 Si", 0.07], ["N to 1 Si; C to 1 Si; C to 1 Ni; N to 1 Ni and 1 Si", 0.13], ["N to 1 Si (×2)", 0.14]], "structure_Å": "C1 0.00 0.00 3.53; H2 -0.09 0.80 4.27; H3 0.04 -0.95 4.08; H4 -0.90 0.02 2.90; C5 1.25 0.22 2.69; H6 1.22 1.26 2.31; C7 2.54 0.06 3.51; H8 2.60 -0.92 4.01; H9 3.43 0.18 2.87; H10 2.57 0.83 4.29; N11 1.26 -0.60 1.43; C12 1.49 -2.07 1.62; H13 2.39 -2.18 2.26; C14 0.41 -2.84 2.31; H15 0.59 -3.07 3.37; N16 -0.69 -3.34 1.80; C17 -1.64 -4.03 2.74; H18 -2.40 -4.47 2.07; C19 -0.96 -5.18 3.49; H20 -0.43 -5.84 2.80; H21 -1.73 -5.77 4.01; H22 -0.25 -4.81 4.25; C23 -2.33 -3.03 3.65; H24 -3.13 -3.53 4.22; H25 -1.63 -2.59 4.38; H26 -2.79 -2.22 3.06; Si(s) 2.01 0.24 -0.03; Ni(s) -0.23 0.07 0.02; Si(s) 1.97 -3.02 -0.03; Si(s) -1.35 -3.32 0.04"}, "run_times": ["a search for a fragment's poses with the learned potential PET-MAD (146 atoms): 1,602 s on 16 vCPUs (AMD EPYC).", "relaxations with a learned potential, and not DFT (146 atoms): 35 s on one shared H100.", "rev-vdW-DF2 relaxation of a slab, 5 runs (120 to 146 atoms): 128 to 810 s each on 16 vCPUs (Intel Xeon).", "rev-vdW-DF2 single point on a slab, with a search for lower electronic states, 3 runs (120 to 146 atoms): 95 to 746 s each on 16 vCPUs (Intel Xeon).", "r²SCAN+rVV10 single point on a slab, with a search for lower electronic states, 2 runs (120 to 146 atoms): 408 to 472 s each on 16 vCPUs (AMD EPYC, Intel Xeon).", "optB88-vdW single point on a slab, with a search for lower electronic states, 2 runs (120 to 146 atoms): 105 to 124 s each on 16 vCPUs (AMD EPYC).", "RPBE single point on a slab, with a search for lower electronic states, 2 runs (120 to 146 atoms): 119 to 167 s each on 16 vCPUs (Intel Xeon).", "rev-vdW-DF2 force constants of an adsorbate by finite differences in the DFT code, 5 runs (146 atoms): 850 to 1,413 s each on 16 vCPUs (AMD EPYC)."]}